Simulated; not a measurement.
{"formula": "La4Bi2AsN2", "space_group": "C2/m", "property": "optical response and colour of a metal", "method": {"name": "r²SCAN+rVV10", "program": "dft", "known_error": "In our tests on 21 metals, its reflectance near 633 nm missed the measured one by 4 percentage points in the median, but by 19 to 28 in copper, TiN and AuAl₂, and in an earlier test by 38 in VN."}, "notes": ["The spectrum is that of independent particles, without local fields or spin–orbit coupling. The free electrons' damping isn't calculated, but taken as 0.1 eV. The transitions between bands are smeared by 0.1 eV, and their lifetimes, which would smooth peaks and dips, are left out.", "A reflectance is a flat surface's at normal incidence, and the colour is that of its mirror reflection in daylight. They and ε are means over polarisations. The film is free-standing and has that mean ε, and the sunlight is AM1.5G. The sphere is far smaller than the wavelength, and a value for a range is a mean over photon energy.", "r²SCAN+rVV10 misplaces the f levels of La, so the transitions from or to them are unreliable.", "The lowest plasmon is taken as the first energy at which ε₁ rises through zero with an ε₂ under 2, or under 5 if that zero is sharp. The strongest peak of energy loss can lie far higher. Over 8 eV ε₁ often grazes zero, so the plasmon can be many eV wide, and another zero could have counted. Its energy hasn't been tested against measurement."], "structure": {"cell": {"a": 16.251, "b": 4.249, "c": 9.078, "beta": 118.27}, "sites": [["La", "4i", 0.2207, 0, 0.1318], ["La", "4i", 0.4754, 0, 0.2078], ["Bi", "4i", 0.1013, 0, 0.5546], ["As", "2a", 0, 0, 0], ["N", "4i", 0.3228, 0, 0.0179]], "relaxed_in": "r²SCAN+rVV10", "starting_structure": "a calculated one from the Alexandria database"}, "values": {"unscreened_plasma_energy_of_free_electrons_eV": 2.08, "least_unscreened_plasma_energy_over_polarisations_eV": 0.64, "polarisation_of_plasmon_and_onset": "in the direction in which the crystal conducts best", "lowest_plasmon_eV": 12.27, "interband_onset_eV": null, "reflectance_percent": {"450 nm": 33, "550 nm": 30, "633 nm": 27, "650 nm": 26}, "permittivity_at_633_nm": {"ε1": 8.9, "ε2": 3.9}, "interband_ε2": {"0.5 eV": 3.7, "0.75 eV": 4.3, "1 eV": 4.5, "1.25 eV": 4.9, "1.5 eV": 4.4, "2 eV": 3.9, "3 eV": 9.7, "5 eV": 7.3}, "colour_CIELAB": {"L*": 61, "a*": -2, "b*": -5, "C*": 5}, "sunlight_absorbed_by_an_opaque_piece_percent": 68, "daylight_through_a_10_nm_film_percent": 54, "width_of_hyperbolic_range_eV": 0.56, "absorption_of_a_small_sphere_in_water_um2_per_um3": {"400 to 700 nm": 7.7, "700 to 1350 nm": 7.0}, "mean_interband_ε2_from_800_to_2500_nm": 4.3}, "ground_state": {"method": "r²SCAN+rVV10", "program": "dft", "energy_above_hull_meV_per_atom": 62, "magnetic_order": "none"}, "notes_on_the_results": {"notes": ["The free electrons' plasma energy is 2.08 eV (3.2 along b, 1.5 at 4° from c and 0.6 nearly perpendicular to the bc plane). The plasmon is given for light polarised in the direction in which the crystal conducts best. That polarisation's ε₁ first rises through zero at 1.21 eV, but with an ε₂ of 4.5 that is too damped to count as a plasmon. With such a loss a zero counts only if its width is under a fifth of its energy, and this one's width is 0.78 eV. The lowest zero that is sharp, or has little loss, is the plasmon at 12.27 eV.", "Up to 8 eV, the mean ε₂ of the transitions between bands has local peaks of 5.2 at 1.3 eV and 11 at 3.6 eV. For light polarised in the direction in which the crystal conducts best, the ε₂ of the transitions between bands is already over 1 at 0.3 eV, the lowest energy that is looked at, so no onset is given. A clear window, in which it stays under 1 just above the plasmon, is looked for only where the plasmon lies under 5 eV.", "At 633 nm, by axis, ε is 5.1 + 2.7i along b, 10 + 4.5i at 45° from c and 11 + 4.5i at 16° from a. Depending on the polarisation, the reflectance runs from 18 to 32%, a contrast of 14 points.", "Between 0.5 and 5 eV, a small sphere of it in water absorbs with its most prominent peak at 1.16 eV, where its cross-section for each volume is 7.8 μm² per μm³ and ε is −0.57 + 4.9i for the polarisation that absorbs most. By 5 eV that cross-section has risen further, to 59. The sphere's plasmon needs ε₁ near −3.5 and a small ε₂.", "From 0.3 eV, the lowest energy that is looked at, to 0.86 eV the crystal is hyperbolic: ε₁ is negative for one polarisation and positive for another, and in both larger in size than ε₂. The loss matters least at 0.60 eV, where ε is −24 + 8.4i along b and 16 + 2.4i at 14° from a. Its upper end is set by the negative ε₁, and just beyond it ε is −4.9 + 5.2i along b."]}, "run_times": {"this_property": ["r²SCAN+rVV10 single point with independent-particle optics (9 atoms, 225 k-points, 173 bands, k·p interpolation between the k-points): 58 s on 16 vCPUs (AMD EPYC)."]}}